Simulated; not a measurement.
{"material": "Ir(111) on Pb-ended PbTiO₃(100) (tetragonal perovskite structure)", "family": "metal films on oxides and halides", "design": {"metal": "Ir(111)", "substrate": "PbTiO3(100):Pb"}, "interface": "Ir(111) on Pb-ended PbTiO₃(100) (tetragonal perovskite structure)", "metal_structure": "fcc", "model": "A clean film on a clean face, at 0 K. It is strained to a common cell with at least six of its atoms to a layer, and never to a smaller one or a multiple of that, even where the two lattices match, so it usually meets the face at many different sites. The work of adhesion is the work to part them, or twice the metal's surface energy if that is less. The contact angle follows from it by the Young–Dupré equation.", "method": "r²SCAN+rVV10 with PAW at 450 eV, in the DFT code. The learned potential PET-MAD searched for the face's reconstruction and the film's placing, and DFT relaxed the lowest that it found, with the ceramic's lower half held and the film's outer layers rigid. There is no dipole correction. Each material's crystal and surface energy, and an insulator's band edges, were calculated once beforehand, and aren't among this design's timed runs.", "check_against_measurements": {"summary": "The work of adhesion was compared with published wetting, mostly read at second hand (Harding 1970, Ogino 1973, Li 1992, Gladkikh 2015, and others). Nearly all is of liquid drops, whose works were divided by 0.78, the median ratio of the liquids' measured tensions to the calculated surface energies. On 46 pairs, changes were 0.73 J/m² off, against 0.84 for predicting none, but changes of substrate alone were no better than predicting none, and Fe, Co and Ni on silica came out about 1 J/m² too low. So the least change is supported only for a change of metal. A single contact angle, fitted to all pairs, does better, at 0.60. Pairs that reacted in the laboratory were left out, though some are allowed here, such as Ti on MgO. The angle was not scored, and the height and the barrier are unchecked. Three pairs that were found later, on Y₂O₃ and BaTiO₃, were missed by 0.4 to 0.6 J/m², and leave those figures nearly as they are. Only 16 of the listed crystals were compared, so the rest are unchecked, as are films of Sb, Bi and compounds.", "properties": {"work of adhesion": {"bar": "missed, with an error in a change of 0.73 J/m² where at most 0.45 was allowed, and 73% of signs right where 80% were needed", "least_change_taken_as_resolved": "0.8 J/m²"}}, "failed": {"a work of adhesion's change between two substrates": "an error in a change of 0.68 J/m², against a bar of 0.45 and 0.60 for predicting no change"}}, "warnings": ["This face's ending names its highest atoms, or an ionic crystal's highest cation, which needn't make up its whole outer plane.", "There is no Hubbard U, and no spin unless the metal is a magnet, so electrons that pass to the oxide's cations are poorly described.", "There is no spin–orbit coupling, which weakens the bonds of metallic bismuth, and lowers the conduction edge of a compound of lead or bismuth."], "work_of_adhesion_J_per_m2": 1.03, "work_to_part_J_per_m2": 1.03, "work_to_part_before_sides_relax_J_per_m2": 1.48, "work_to_part_by_PET_MAD_J_per_m2": 0.57, "given_back_as_sides_relax_J_per_m2": {"film": 0.14, "ceramic": 0.31}, "contact_angle_degrees": 130, "metal_surface_energy_J_per_m2": 2.91, "ceramic_surface_energy_mean_of_both_faces_J_per_m2": 1.07, "first_layer_above_highest_ceramic_atom_angstrom": 2.32, "first_layer_to_nearest_ceramic_atom": {"Ir–Ti": {"least_angstrom": 4.17, "mean_angstrom": 4.54, "film_atoms": 10, "film_atoms_near_the_least": 4, "near_means_within_angstrom": 0.35}, "Ir–O": {"least_angstrom": 2.25, "mean_angstrom": 2.93, "film_atoms": 10, "film_atoms_near_the_least": 4, "near_means_within_angstrom": 0.35}, "Ir–Pb": {"least_angstrom": 2.72, "mean_angstrom": 3.02, "film_atoms": 10, "film_atoms_near_the_least": 5, "near_means_within_angstrom": 0.35}}, "in_the_top_angstrom_of_a_cell_of_the_bare_face": "1 Pb and 1 O", "area_angstrom2": 65.3, "film_principal_strains": [0.0605, -0.0325], "angle_as_laid_between_film_shortest_in_plane_bond_and_face_shortest_repeat_degrees": 8.8, "k_mesh": [5, 2, 1], "electron_barrier_with_HSE06_edges_eV": 1.36, "ceramic_HSE06_gap_on_its_mesh_eV": 2.93, "barrier_range_over_the_middle_atoms_eV": 0.24, "barrier_definition": "The bulk's HSE06 conduction edge, lined up on the electrostatic potential at the slab's middle atoms, less the slab's r²SCAN+rVV10 Fermi level. The range is the span of those atoms' line-ups. That span is between single sites of a thin, relaxed slab, and isn't the mean's error. In 173 test designs the innermost atoms alone moved the mean by at most about 0.25 eV.", "bulk_HSE06_and_r2SCAN_edges_seconds_on_16_CPUs": 9, "crystals": ["PbTiO₃ is indexed in P4mm, with a = 3.874 Å, c = 4.215 Å, as DFT relaxed it. It started from the Crystallography Open Database's entry 2107521, which PET-MAD relaxed first."], "structure_relaxed_by_PET_MAD": {"cell_angstrom": [[3.874, 4.215, 0.0], [-7.749, 8.43, 0.0], [0.0, 0.0, 30.153]], "elements": ["Ti", "Ti", "Ti", "Ti", "O", "O", "O", "O", "O", "O", "O", "O", "Pb", "Pb", "Pb", "Pb", "O", "O", "O", "O", "Ti", "Ti", "Ti", "Ti", "O", "O", "O", "O", "O", "O", "O", "O", "Pb", "Pb", "Pb", "Pb", "O", "O", "O", "O", "Ti", "Ti", "Ti", "Ti", "O", "O", "O", "O", "O", "O", "O", "O", "Pb", "Pb", "Pb", "Pb", "O", "O", "O", "O", "Ir", "Ir", "Ir", "Ir", "Ir", "Ir", "Ir", "Ir", "Ir", "Ir", "Ir", "Ir", "Ir", "Ir", "Ir", "Ir", "Ir", "Ir", "Ir", "Ir", "Ir", "Ir", "Ir", "Ir", "Ir", "Ir", "Ir", "Ir", "Ir", "Ir", "Ir", "Ir", "Ir", "Ir", "Ir", "Ir", "Ir", "Ir", "Ir", "Ir"], "positions_angstrom": [[-1.937, 6.157, 5.698], [-1.937, 10.372, 5.698], [-5.812, 10.372, 5.698], [1.937, 6.157, 5.698], [-1.938, 7.908, 5.649], [-5.812, 7.908, 5.649], [1.937, 3.693, 5.649], [-1.938, 3.693, 5.649], [-3.875, 5.837, 5.5], [-3.875, 10.052, 5.5], [-0.0, 1.622, 5.5], [-0.0, 5.837, 5.5], [-0.0, 8.373, 7.38], [-3.874, 8.373, 7.38], [-3.874, 12.588, 7.38], [-0.0, 4.158, 7.38], [-1.938, 5.849, 7.504], [-1.938, 10.064, 7.504], [-5.812, 10.064, 7.504], [1.937, 5.849, 7.504], [-1.937, 6.181, 9.474], [-1.937, 10.396, 9.474], [-5.812, 10.396, 9.474], [1.937, 6.181, 9.474], [-1.937, 7.945, 9.474], [-5.812, 7.945, 9.474], [1.937, 3.73, 9.474], [-1.937, 3.73, 9.474], [-3.874, 5.821, 9.474], [-3.874, 10.036, 9.474], [0.0, 1.606, 9.474], [-0.0, 5.821, 9.474], [-3.864, 4.274, 11.46], [-3.734, 8.431, 11.434], [-0.07, -0.008, 11.369], [-0.059, 4.26, 11.415], [-1.953, 5.82, 11.379], [-1.977, 10.083, 11.416], [-5.806, 10.094, 11.399], [1.986, 5.793, 11.396], [-1.92, 6.222, 13.411], [-1.904, 10.508, 13.434], [-5.819, 10.351, 13.217], [1.923, 6.159, 13.402], [-1.919, 7.993, 13.356], [-5.803, 8.088, 13.492], [2.04, 3.692, 13.355], [-1.986, 3.712, 13.368], [-3.885, 5.904, 13.319], [-3.879, 10.048, 13.42], [0.057, 1.671, 13.455], [-0.007, 5.792, 13.279], [-3.858, 4.4, 15.404], [-3.802, 8.695, 15.396], [-0.197, -0.035, 15.376], [-0.057, 4.276, 15.352], [-1.919, 5.799, 15.22], [-1.922, 10.059, 15.266], [-5.193, 10.594, 15.924], [1.845, 5.661, 15.223], [0.999, 7.346, 18.134], [-0.889, 5.286, 18.117], [-3.586, 5.69, 18.135], [-1.734, 7.766, 18.15], [-4.442, 8.146, 18.144], [-7.111, 8.627, 18.11], [-2.376, 10.338, 18.078], [-5.206, 10.695, 17.944], [-0.193, 2.721, 18.121], [1.819, 4.863, 18.11], [2.234, 6.372, 20.309], [0.281, 4.271, 20.278], [-2.424, 4.684, 20.305], [-0.49, 6.801, 20.316], [-3.204, 7.224, 20.326], [-5.934, 7.635, 20.298], [-1.263, 9.322, 20.289], [-3.974, 9.76, 20.24], [-6.657, 10.183, 20.259], [-4.774, 12.248, 20.25], [-0.451, 1.161, 22.439], [1.486, 3.268, 22.439], [-1.226, 3.69, 22.439], [0.711, 5.797, 22.439], [-2.001, 6.218, 22.439], [-4.713, 6.64, 22.439], [-0.064, 8.326, 22.439], [-2.776, 8.748, 22.439], [-5.488, 9.169, 22.439], [-3.55, 11.276, 22.439], [1.099, 7.342, 24.653], [-0.838, 5.235, 24.653], [-3.551, 5.656, 24.653], [-1.613, 7.764, 24.653], [-4.326, 8.185, 24.653], [-7.038, 8.607, 24.653], [-2.388, 10.293, 24.653], [-5.1, 10.714, 24.653], [-0.064, 2.706, 24.653], [1.874, 4.814, 24.653]]}, "structure_relaxed_by_DFT": {"cell_angstrom": [[3.874, 4.215, 0.0], [-7.749, 8.43, 0.0], [0.0, 0.0, 30.153]], "elements": ["Ti", "Ti", "Ti", "Ti", "O", "O", "O", "O", "O", "O", "O", "O", "Pb", "Pb", "Pb", "Pb", "O", "O", "O", "O", "Ti", "Ti", "Ti", "Ti", "O", "O", "O", "O", "O", "O", "O", "O", "Pb", "Pb", "Pb", "Pb", "O", "O", "O", "O", "Ti", "Ti", "Ti", "Ti", "O", "O", "O", "O", "O", "O", "O", "O", "Pb", "Pb", "Pb", "Pb", "O", "O", "O", "O", "Ir", "Ir", "Ir", "Ir", "Ir", "Ir", "Ir", "Ir", "Ir", "Ir", "Ir", "Ir", "Ir", "Ir", "Ir", "Ir", "Ir", "Ir", "Ir", "Ir", "Ir", "Ir", "Ir", "Ir", "Ir", "Ir", "Ir", "Ir", "Ir", "Ir", "Ir", "Ir", "Ir", "Ir", "Ir", "Ir", "Ir", "Ir", "Ir", "Ir"], "positions_angstrom": [[-1.937, 6.157, 5.698], [-1.937, 10.372, 5.698], [-5.812, 10.372, 5.698], [1.937, 6.157, 5.698], [-1.938, 7.908, 5.649], [-5.812, 7.908, 5.649], [1.937, 3.693, 5.649], [-1.938, 3.693, 5.649], [-3.875, 5.837, 5.5], [-3.875, 10.052, 5.5], [-0.0, 1.622, 5.5], [-0.0, 5.837, 5.5], [0.0, 8.373, 7.38], [-3.874, 8.373, 7.38], [-3.874, 12.588, 7.38], [0.0, 4.158, 7.38], [-1.938, 5.849, 7.504], [-1.938, 10.064, 7.504], [-5.812, 10.064, 7.504], [1.937, 5.849, 7.504], [-1.937, 6.181, 9.474], [-1.937, 10.396, 9.474], [-5.812, 10.396, 9.474], [1.937, 6.181, 9.474], [-1.937, 7.945, 9.474], [-5.812, 7.945, 9.474], [1.937, 3.73, 9.474], [-1.937, 3.73, 9.474], [-3.874, 5.821, 9.474], [-3.874, 10.036, 9.474], [0.0, 1.606, 9.474], [0.0, 5.821, 9.474], [-3.865, 4.26, 11.373], [-3.86, 8.465, 11.35], [0.008, 0.005, 11.321], [-0.026, 4.188, 11.313], [-2.001, 5.826, 11.424], [-1.867, 10.066, 11.413], [-5.827, 10.02, 11.353], [1.961, 5.847, 11.375], [-1.879, 6.154, 13.436], [-1.94, 10.486, 13.394], [-5.803, 10.417, 13.33], [1.888, 6.031, 13.337], [-1.867, 7.947, 13.507], [-5.777, 8.055, 13.335], [1.957, 3.762, 13.104], [-2.072, 3.61, 13.435], [-3.88, 5.886, 13.509], [-3.854, 10.086, 13.161], [0.013, 1.668, 13.362], [-0.019, 5.738, 13.205], [-3.803, 4.216, 15.165], [-3.816, 8.504, 15.117], [-0.094, -0.199, 15.082], [-0.026, 3.938, 15.086], [-1.693, 5.681, 15.28], [-2.279, 10.3, 15.296], [-5.523, 10.536, 15.261], [1.782, 5.431, 15.253], [0.732, 7.568, 17.689], [-1.167, 5.522, 17.534], [-3.806, 5.933, 17.674], [-2.02, 7.973, 17.69], [-4.705, 8.362, 17.702], [-7.326, 8.868, 17.676], [-2.573, 10.547, 17.511], [-5.486, 10.877, 17.505], [-0.435, 2.92, 17.656], [1.65, 5.137, 17.502], [1.955, 6.566, 19.806], [0.055, 4.503, 19.727], [-2.651, 4.901, 19.813], [-0.763, 6.989, 19.815], [-3.468, 7.434, 19.856], [-6.208, 7.811, 19.812], [-1.508, 9.529, 19.794], [-4.186, 9.985, 19.756], [-6.91, 10.394, 19.796], [-5.049, 12.45, 19.728], [-0.69, 1.376, 21.946], [1.247, 3.483, 21.946], [-1.465, 3.905, 21.946], [0.472, 6.012, 21.946], [-2.24, 6.434, 21.946], [-4.952, 6.855, 21.946], [-0.302, 8.541, 21.946], [-3.014, 8.963, 21.946], [-5.726, 9.384, 21.946], [-3.789, 11.492, 21.946], [0.86, 7.558, 24.16], [-1.077, 5.45, 24.16], [-3.789, 5.872, 24.16], [-1.852, 7.979, 24.16], [-4.564, 8.401, 24.16], [-7.276, 8.822, 24.16], [-2.627, 10.508, 24.16], [-5.339, 10.93, 24.16], [-0.302, 2.921, 24.16], [1.635, 5.029, 24.16]]}, "run_times": ["search of a film's placings with PET-MAD (100 atoms): 83 s on 16 vCPUs (AMD EPYC).", "r²SCAN+rVV10 relaxation of a slab, 5 runs (40 to 100 atoms): 46 to 934 s each on 16 vCPUs (AMD EPYC, Intel Xeon).", "r²SCAN+rVV10 levels of a slab (100 atoms): 72 s on 16 vCPUs (AMD EPYC)."]}